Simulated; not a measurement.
{"formula": "BiSc(BO3)2", "space_group": "R-3", "property": "point defect", "of": {"defect": "Sc on Bi's site"}, "method": {"name": "r²SCAN supercell at one k-point, searched from several starting structures in PBEsol, corrected for its size, and set against HSE06's band edges", "program": "VASP 6.6.1, with our DFT code for the band edges and the permittivity, and pydefect 0.10.1 for the correction"}, "notes": ["Charges from +2 to −4 were calculated, in a supercell of 80 atoms whose images lie 9.9 Å apart. There, at one mean-value k-point, away from Γ, VASP relaxed 23 defect structures with PBEsol, and then, with r²SCAN, the best at each charge that the defect held. A relaxation stops, often at its first step in the second functional, once it is predicted to gain under 4 meV more in the first or 8 meV in the second, and that gain is counted. One that runs out of steps may have up to 50 meV left. The size correction (after Kumagai and Oba) uses a static permittivity of 19 to 22 by axis.", "The band edges are HSE06's, by our DFT code, 5.1 eV apart. Aligned by the mean electrostatic potential, HSE06's valence-band top lies 0.59 eV below r²SCAN's, and its conduction-band bottom 0.35 eV above r²SCAN's, whose gap is 4.18 eV with the supercell's settings. These values leave out spin–orbit coupling, which narrows the ground state's gap by 0.79 eV. Unless it is said below, a deep level stays put while those edges move, so its depth changes by that edge's shift.", "Each charge's spin was chosen at a k-point that splits degenerate levels, and in PBEsol unless another came close there, so a higher one may be the true one. An electron that might trap itself beside it wasn't sought. Only the nearest neighbours are listed, so longer bonds may be left out.", "The remaining notes are on the crystal's structure and ground state.", "With spin–orbit coupling a gap in r²SCAN is usually too narrow, so it needn't be nearer the real one than the gap without."], "caution": "Some of these results are doubtful; see the notes after them.", "values": {"stable_charges": null, "transition_levels": null, "formation_energy_with_fermi_level_at_valence_band_top_eV": null, "formation_energy_with_fermi_level_in_mid_gap_eV": null}, "structure": {"cell": {"a": 4.949, "c": 16.133}, "sites": [["Bi", "3a", 0, 0, 0], ["Sc", "3b", 0, 0, 0.5], ["B", "6c", 0, 0, 0.2438], ["O", "18f", 0.0341, 0.2937, 0.2448]], "relaxed_in": "r²SCAN", "starting_structure": "a calculated one, made by putting other elements into a structure from the Materials Project or the Crystallography Open Database and relaxing it with the learned potential PET-OMat"}, "ground_state": {"method": "r²SCAN", "program": "our DFT code", "energy_above_hull_meV_per_atom": 0, "magnetic_order": "none"}, "notes_on_the_results": {"notes": ["The defect's levels aren't settled, since at a charge of −3 a run didn't finish or didn't settle, and at a charge of −4 the whole cell rearranged. Started from the same rearrangement, the perfect supercell gains nothing that matters in PBEsol, so the rearrangement is the defect's own, and reaches too far for this cell.", "The study goes on without counting those runs of the defect, so none of the numbers below is settled. That leaves no calculated state at a charge of −4, though one there may be stable. It may lie far lower, so any formation energy below may be far too high, and any charge beyond those that were calculated is a guess. As the Fermi level rises through the gap, the defect's charge goes from 0 to −3. (0/−3) lies 4.42 eV above the valence-band top and 0.71 eV below the conduction-band bottom. It takes more than one electron at once (negative U), and there the charge −1 lies 0.20 eV higher and −2 lies 0.45 eV higher.", "At a charge of 0, it has 6 O at 2.21 Å, where Bi had 6 O at 2.40 Å. At a charge of −3, with one unpaired electron and 81% of the atoms' spin on three Bi, it has 6 O at 2.13 to 2.22 Å, where Bi had 6 O at 2.40 Å.", "Formation energy, not settled: 0.63 eV with the Fermi level in mid-gap (0.63 eV at the valence-band top and −1.51 eV at the conduction-band bottom), under the conditions of growth that favour the defect most, with chemical potentials, counted from the elements at 0 K, of −6.40 eV for Sc and 0.00 eV for Bi, in equilibrium with solid ScBO₃ from the Materials Project. Under the conditions that favour it least, it costs 0.08 eV more. Where the energy is below zero, the defect would form until it had moved the Fermi level.", "At a charge of −3 the defect can capture a hole from the valence-band top, which frees 3.97 eV. Its luminescence isn't settled, since the run at a charge of −2 with the atoms held didn't finish. This capture is at the level (−2/−3), 3.97 eV above the valence-band top and 1.16 eV below the conduction-band bottom. That isn't among the levels above, since the state at a charge of −2 misses being stable by 0.45 eV where it comes nearest. In that state, it has 6 O at 2.20 Å, where Bi had 6 O at 2.40 Å, and 2 O atoms have moved 0.7 to 0.9 Å off their sites.", "At a charge of −3 and −4 at least one starting structure didn't settle, or rearranged the whole cell, and is left out. Where Sc has a partly filled d or f shell, its levels are less sure, since r²SCAN misplaces such a shell. The spin isn't settled, since with three unpaired electrons the charge of −3 lies only about 0.03 eV higher than with one.", "These further numbers aren't settled. A state at a charge of −4 isn't counted, since the whole cell rearranged. If it is counted, then by r²SCAN's own states, at 0, −1, −2, −3 and −4, (0/−4) lies 0.72 eV below the conduction-band bottom. At a charge of +1 the search for a trapped hole found one that is bound by 0.58 eV, but only 21% of it lies on its leading atom. The distortion that traps the hole costs 0.87 eV, so that its light would peak at 3.69 eV.", "The remaining notes are on the crystal's structure and ground state.", "Without spin–orbit coupling, a wide gap in r²SCAN of an oxide of Bi is typically within about 10% of the measured edge of absorption."], "on_the_method": {"known_error": "This sort of defect wasn't checked systematically, but donors' levels deeper than 0.1 eV were 0.4 eV from measured ones on average, and anion vacancies' 0.6 eV; formation energies were 0.5 eV off for Schottky and Frenkel pairs, nearly all in halides, and a like calculation of neutral oxygen vacancies was 0.8 eV off."}}, "run_times": {"this_property": ["Our DFT code, r²SCAN single point (10 atoms, 98 k-points): 6 s on 4 vCPUs (AMD EPYC).", "Our DFT code, HSE06 single point with band energies (10 atoms, 4×4×4 k-mesh, bands at 2 k-points): 20 s on 16 vCPUs (AMD EPYC).", "Our DFT code, r²SCAN single point with band energies (10 atoms, 196 k-points, bands at 4 k-points): 7 s on 4 vCPUs (AMD EPYC).", "Our DFT code, r²SCAN DFPT Γ-point phonons, permittivity and Born charges with their ground state (10 atoms, 98 k-points, further k-points of its own for the field's response): 19 s on 16 vCPUs (AMD EPYC).", "pydefect, finite-size charge corrections, 30 runs: 2 to 4 s each on 4 vCPUs (AMD EPYC), summing to 76 s.", "Its runs, timed or not, include those on the perfect crystal, and any on an element, but not those behind its hull of competing phases."]}}